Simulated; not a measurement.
{"formula": "Mg4MnB10", "space_group": "P6/mmm", "property": "plasma frequency and Fermi velocity", "method": {"name": "r²SCAN", "program": "The DFT code and BoltzTraP2 26.3.1", "known_error": "In our tests on 28 metals, its plasma frequencies missed the measured ones by 13% in the median and were mostly too high, most of all in the magnets Fe and FeSn, at 1.7 and 2.6 times the measured."}, "notes": ["BoltzTraP2 interpolated the bands from 3225 irreducible k-points. The sums over the Fermi surface are at 300 K, without spin–orbit coupling. The plasma frequency is Drude's, unscreened. All electrons are taken to have one mean free path λ, which isn't calculated. Correlations that make electrons heavier are left out.", "These are the figures of the magnetic order that is given, and can change much with that order.", "The remaining notes are on the crystal's structure and ground state.", "r²SCAN can give a metal moments that are too large, or that the real one lacks, and can choose the wrong order."], "caution": "The crystal's structure or ground state is in some doubt; see the notes after the results.", "values": {"plasma_frequency_eV": 4.95, "rms_fermi_velocity_1e5_m_per_s": 5.66, "resistivity_times_mean_free_path_1e-16_ohm_m2": 13.5, "lowest_plasma_frequency_eV": 2.0, "highest_plasma_frequency_eV": 5.89, "resistivity_times_mean_free_path_along_best_axis_1e-16_ohm_m2": 9.57, "resistivity_times_mean_free_path_along_worst_axis_1e-16_ohm_m2": 71.3}, "structure": {"cell": {"a": 3.05, "c": 17.184}, "sites": [["Mg", "2e", 0, 0, 0.1941], ["Mg", "2e", 0, 0, 0.3978], ["Mn", "1a", 0, 0, 0], ["B", "2d", "1/3", "2/3", 0.5], ["B", "4h", "1/3", "2/3", 0.0896], ["B", "4h", "1/3", "2/3", 0.2951]], "relaxed_in": "r²SCAN", "starting_structure": "a calculated one, made by putting other elements into a structure from the Materials Project or the Crystallography Open Database and relaxing it with the learned potential PET-OMat"}, "ground_state": {"method": "r²SCAN", "program": "dft", "energy_above_hull_meV_per_atom": 26, "magnetic_order": "antiferromagnetic", "kind_of_order_is_decided_in_this_method": false}, "notes_on_the_results": {"notes": ["The plasma frequency is 5.89 eV in the ab plane and 2.00 along c, with a root mean square of 4.95. On their own k-mesh, these sums have 0.27 states per eV and atom at the Fermi level.", "The resistivity times λ is 9.57 × 10⁻¹⁶ Ω m² in the ab plane and 71.3 along c, with a harmonic mean of 13.5.", "The remaining notes are on the crystal's structure and ground state.", "The magnetic order is undecided, since the lowest states are too close to rank with confidence."]}, "run_times": {"this_property": ["r²SCAN single point with band energies, 20 runs (30 atoms, 512 k-points, spin-polarised): from 25 s (bands at 54 k-points) to 73 s (bands at 320 k-points) on 16 vCPUs, summing to 17 min.", "BoltzTraP2, band interpolation and Boltzmann transport, 5 runs (30 atoms, 46 bands): from 14 s (96 irreducible k-points) to 45 s (1,324 irreducible k-points) on 4 vCPUs (AMD EPYC), summing to 1.8 min.", "BoltzTraP2, band interpolation and Boltzmann transport (30 atoms, 46 bands, 3,225 irreducible k-points): 2.0 min on 32 vCPUs (AMD EPYC).", "Together these used 5.7 vCPU-hours."]}}